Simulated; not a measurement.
{"formula": "TlInF6", "space_group": "P-31c", "property": "Bader charges", "method": {"name": "r²SCAN, with Bader's analysis of the density", "program": "our DFT code", "known_error": "In our tests on over 100 crystals, our DFT code's and VASP's mean charges of an element differed by 0.01 e in the median, and by about 0.3 e at most, in perchlorates, where our DFT code's match a calculation with all the electrons."}, "notes": ["A Bader charge is not an oxidation state: in a salt it's usually smaller, and in an alloy it also counts how the atoms share the space.", "Our own script averages the atoms' charges, and gives any maximum of the density on a bond between two like atoms of a non-metal or metalloid to those atoms.", "The values leave out spin–orbit coupling.", "The remaining notes are on the crystal's structure and ground state.", "The gap of a halide in r²SCAN is typically 25 to 35% too narrow, by our tests."], "values": {"mean_charges_e": {"Tl": 2.01, "In": 2.23, "F": -0.71}, "mean_basin_volumes_Å3": {"Tl": 14.8, "In": 11.2, "F": 15.6}}, "structure": {"cell": {"a": 5.223, "c": 10.137}, "sites": [["Tl", "2b", 0, 0, 0], ["In", "2c", "1/3", "2/3", 0.25], ["F", "12i", 0.0184, 0.3414, 0.1281]], "relaxed_in": "r²SCAN", "starting_structure": "a calculated one from the Alexandria database"}, "ground_state": {"method": "r²SCAN", "program": "our DFT code", "energy_above_hull_meV_per_atom": 24, "magnetic_order": "none"}, "run_times": {"this_property": ["Our DFT code, r²SCAN single point with Bader charges (16 atoms, 196 k-points): 24 s on 4 vCPUs (Intel Xeon)."]}}